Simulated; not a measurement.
{"formula": "Rb3HgF6", "space_group": "P2_1/c", "property": "orbital make-up of the electronic states", "method": {"name": "r²SCAN, with Löwdin's projections of the states", "program": "our DFT code", "known_error": "In our tests on 61 crystals, our DFT code and VASP agreed within 0.05 eV on a centre and 1 point on a share nine times in ten, but another choice of orbitals often changes a share by 10 to 60% of itself, and typically moves a centre by 0.1 eV, or by 0.3 for an early metal's d and 0.7 for a metal's p."}, "notes": ["Our DFT code projects the states on free atoms' orbitals, made orthogonal by Löwdin's method, and our own script averages over energy, so counts and shares are approximate.", "A shell's centre is the mean energy of the middle 80% of its filled states, over all its element's atoms, and its marks are the means around their 10% and 90% points. Its count includes its share of the bonds, so a formally empty shell has one too.", "What a shell has below the lowest energy that is counted, as in the 2s bands of N, O and F, is left out, so its count can be short.", "Energies are from the valence-band top, and states are counted down to −12 eV, or −17 for Rb 4p and Hg 5d. A shell may have gaps between its marks, so its centre is a mean and needn't be a level. Weight in a distant band can pull a mark far out, and the centre too.", "The shares of the highest filled and the lowest empty state are means over any states that are degenerate with them. Those within 0.3 eV can differ, since a flatter band nearby can outweigh that state.", "The rest of the states lies in shells that aren't named, such as most elements' outer s, or in no orbital, as between the atoms. Most metals' empty p shells aren't projected on, so their neighbours' counts and shares take in part of that weight.", "These states are calculated without spin–orbit coupling, which would split Hg 5d and Rb 4p.", "The remaining notes are on the crystal's structure and ground state.", "r²SCAN can choose the wrong magnetic order, or give one to a crystal that really has none."], "caution": "The crystal's structure or ground state is in some doubt; see the notes after the results.", "structure": {"cell": {"a": 6.556, "b": 6.898, "c": 11.149, "beta": 125.24}, "sites": [["Rb", "2a", 0, 0, 0], ["Rb", "4e", 0.2231, 0.0535, 0.7474], ["Hg", "2d", 0.5, 0, 0.5], ["F", "4e", 0.2046, 0.1779, 0.462], ["F", "4e", 0.2304, 0.7322, 0.4195], ["F", "4e", 0.3966, 0.0562, 0.2875]], "relaxed_in": "r²SCAN", "starting_structure": "a calculated one from the Alexandria database"}, "values": {"filled_shells": {"Rb 4p": {"electrons_per_atom": 6.0, "centre_eV": -8.14, "lower_mark_eV": -8.4, "upper_mark_eV": -7.8}, "Hg 5d": {"electrons_per_atom": 9.5, "centre_eV": -5.12, "lower_mark_eV": -6.3, "upper_mark_eV": -1.5}, "F 2p": {"electrons_per_atom": 5.7, "centre_eV": -2.12, "lower_mark_eV": -4.5, "upper_mark_eV": -0.8}}, "shares_within_0.3_eV_of_the_valence_band_top_percent": {"F 2p": 77, "Hg 5d": 20, "the rest": 3}, "shares_within_0.3_eV_of_the_conduction_band_bottom_percent": {"F 2p": 63, "Hg 5d": 34, "the rest": 3}, "shares_of_the_highest_filled_state_percent": {"F 2p": 77, "Hg 5d": 20, "the rest": 2}, "shares_of_the_lowest_empty_state_percent": {"F 2p": 63, "Hg 5d": 34, "the rest": 3}}, "ground_state": {"method": "r²SCAN", "program": "our DFT code", "energy_above_hull_meV_per_atom": 0, "magnetic_order": "antiferromagnetic", "kind_of_order_is_decided_in_this_method": false}, "notes_on_the_results": {"notes": ["The highest energy at which Rb 4p holds most of the states is −7.79 eV, and the next band begins 0.85 eV above that.", "The remaining notes are on the crystal's structure and ground state.", "The magnetic order is undecided, since the lowest states are too close to rank with confidence.", "The gap depends on the order: in r²SCAN and on the same k-points, another state, with a net moment of 1.0 μB per formula unit, has a gap that is 0.13 eV narrower.", "The ground state's band edges weren't searched for again with spin–orbit coupling, so its gap with that may be too wide.", "In r²SCAN, a gap as narrow as this crystal's is often half the real one, or less."]}, "run_times": {"this_property": ["Our DFT code, r²SCAN single point with density of states (40 atoms, 45 k-points, 288-point k-mesh for the density of states, spin-polarised): 6.1 min on 16 vCPUs (Intel Xeon)."]}}